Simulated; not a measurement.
{"formula": "Y3AuN", "space_group": "Pm-3m", "property": "Mössbauer parameters", "of": {"nucleus": "197Au"}, "method": {"name": "r²SCAN", "program": "dft", "known_error": "In our tests on ten salts, and no alloy, its splittings missed the measured ones by 0.4 mm/s on average, and by as much where they were small."}, "notes": ["The parameters are for atoms at rest. They are calculated with harder PAW data than usual. Velocities are for the γ ray of 77.3 keV.", "The hyperfine field rests on the calculated magnetic order, leaves out its orbital and dipolar parts, which can be as large, and isn't given as a value. It has hardly been tested at this nucleus, and may be several times off.", "The line was fitted to shifts from −1.47 to +2.45 mm/s, so one outside that range may be further off.", "The values leave out spin–orbit coupling."], "caution": "The crystal's structure or ground state is in some doubt; see the notes after the results.", "values": {"sites": {"Au": {"isomer_shift_mm_per_s": null, "quadrupole_splitting_mm_per_s": 0, "contact_hyperfine_field_T": null}}}, "structure": {"cell": {"a": 4.743}, "sites": [["Y", "3c", 0, 0.5, 0.5], ["Au", "1a", 0, 0, 0], ["N", "1b", 0.5, 0.5, 0.5]], "relaxed_in": "r²SCAN", "starting_structure": "a calculated one from the Alexandria database"}, "ground_state": {"method": "r²SCAN", "program": "dft", "energy_above_hull_meV_per_atom": 105, "magnetic_order": "ferromagnetic", "kind_of_order_is_decided_in_this_method": false}, "notes_on_the_results": {"notes": ["At Au the isomer shift comes out as +3.96 mm/s.", "At Au the calculation gives a contact hyperfine field of −49.2 T, counted as positive along the crystal's net spin moment.", "By Löwdin's projections, Au's d orbitals hold 9.56 electrons. These counts move charge from anions to cations, so they compare only between sites with like neighbours, and to about 0.03 electron.", "The isomer shift is against a source in Pt, from the density at the nucleus by a straight line that is fitted to the measured shifts of 12 sites. It misses those by nearly a fifth of their range, so the shift isn't given as a value.", "The remaining notes are on the crystal's structure and ground state.", "The magnetic order is undecided, since the lowest states are too close to rank with confidence. DFT often gives a metal weak moments that the real one lacks, so this one's may not be real."]}, "run_times": {"this_property": ["r²SCAN single point with electric field gradients, 2 runs (5 atoms, spin-polarised, 800 eV cutoff): 98 s (2,048 k-points) and 2.4 min (3,456 k-points) on 4 vCPUs (Intel Xeon).", "r²SCAN single point (5 atoms, 864 k-points, spin-polarised): 29 s on 4 vCPUs (Intel Xeon).", "Together these used 18 vCPU-minutes."]}}